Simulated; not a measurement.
{"formula": "Sc2Rh5Ir", "space_group": "Pbam", "property": "electric field gradients and quadrupole couplings", "method": {"name": "r²SCAN", "program": "dft", "known_error": "These runs use's own PAW data, which differ from the ground state's."}, "notes": ["The gradients are for atoms at rest. Vzz is the tensor's principal value of largest size. A coupling is the size of eQVzz/h, for the isotope's tabulated quadrupole moment Q (Stone, IAEA, INDC(NDS)-0833, 2021). A site's number counts its element's sites in the structure's order.", "Spin–orbit coupling is left out, which can move the gradients at and beside Ir. In our tests it moved some heavy elements' by next to nothing, and Bi's in Bi₂Se₃ by over half."], "caution": "Some of these results are doubtful; see the notes after them.", "values": {"sites": {"Sc": {"Vzz_1e21_V_per_m2": 0.28, "asymmetry": 0.07, "isotope": "45Sc", "quadrupole_coupling_size_MHz": 1.48, "highest_NQR_line_MHz": 0.317}, "Rh1": {"Vzz_1e21_V_per_m2": -6.13, "asymmetry": 0.06}, "Rh2": {"Vzz_1e21_V_per_m2": -5.87, "asymmetry": 0.14}, "Rh3": {"Vzz_1e21_V_per_m2": -6.73, "asymmetry": 0.03}, "Ir": {"Vzz_1e21_V_per_m2": -10.9, "asymmetry": 0.06, "Vzz_axis": "at 45° to its shortest bond (to Rh)", "isotope": "191Ir", "quadrupole_coupling_size_MHz": 214, "highest_NQR_line_MHz": 107}}}, "structure": {"cell": {"a": 5.51, "b": 11.025, "c": 3.907}, "sites": [["Sc", "4g", 0.2431, 0.1277, 0], ["Rh", "2b", 0, 0, 0.5], ["Rh", "4g", 0.2447, 0.378, 0], ["Rh", "4h", 0.0041, 0.7479, 0.5], ["Ir", "2d", 0, 0.5, 0.5]], "relaxed_in": "r²SCAN", "starting_structure": "a calculated one from the Alexandria database"}, "ground_state": {"method": "r²SCAN", "program": "dft", "energy_above_hull_meV_per_atom": 0, "magnetic_order": "none"}, "notes_on_the_results": {"notes": ["Among the atoms of Ir, Vzz lies along 2 different directions.", "By Löwdin's projections in the DFT code, Ir's d orbitals hold 7.98 electrons, and dxy + dx²−y² − (dxz + dyz)/2 − dz² is +0.14, with z along the axis of Vzz. These counts move charge from anions to cations, so they compare only between sites with like neighbours, and to about 0.03 electron. A positive imbalance makes Vzz more positive, but uneven p orbitals, which aren't counted, often outweigh it.", "The gradient at Ir is less sure than the known error says.", "At Sc, Rh1, Rh2 and Rh3, a coarser mesh of k-points may change the gradient by up to a quarter, or by 0.04 × 10²¹ V/m² where it is small."]}, "run_times": {"this_property": ["r²SCAN single point with electric field gradients (16 atoms, 800 k-points): 3.5 min on 4 vCPUs (Intel Xeon).", "r²SCAN single point with electric field gradients on a coarser k-mesh as a check (16 atoms, 378 k-points): 63 s on 4 vCPUs (Intel Xeon).", "r²SCAN single point (16 atoms, 378 k-points): 23 s on 16 vCPUs (Intel Xeon).", "Together these used 24 vCPU-minutes."]}}